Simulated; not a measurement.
{"formula": "Sr2RhIr3Ga4", "space_group": "P-4m2", "property": "electric field gradients and quadrupole couplings", "method": {"name": "r²SCAN", "program": "dft", "known_error": "These runs use's own PAW data, which differ from the ground state's."}, "notes": ["The gradients are for atoms at rest. Vzz is the tensor's principal value of largest size. A coupling is the size of eQVzz/h, for the isotope's tabulated quadrupole moment Q (Stone, IAEA, INDC(NDS)-0833, 2021). A site's number counts its element's sites in the structure's order.", "Spin–orbit coupling is left out, which can move the gradients at and beside Ir. In our tests it moved some heavy elements' by next to nothing, and Bi's in Bi₂Se₃ by over half."], "caution": "Some of these results are doubtful; see the notes after them.", "values": {"sites": {"Sr": {"Vzz_1e21_V_per_m2": 0.56, "asymmetry": 0.81, "isotope": "87Sr", "quadrupole_coupling_size_MHz": 4.1, "highest_NQR_line_MHz": 0.645}, "Rh": {"Vzz_1e21_V_per_m2": 7.85, "asymmetry": 0.0}, "Ir1": {"Vzz_1e21_V_per_m2": 25.1, "asymmetry": 0.0, "Vzz_axis": "along c", "isotope": "191Ir", "quadrupole_coupling_size_MHz": 495, "highest_NQR_line_MHz": 247}, "Ir2": {"Vzz_1e21_V_per_m2": -8.33, "asymmetry": 0.08, "Vzz_axis": "along c (towards a neighbouring Ga)", "isotope": "191Ir", "quadrupole_coupling_size_MHz": 164, "highest_NQR_line_MHz": 82.3}, "Ga1": {"Vzz_1e21_V_per_m2": -0.4, "asymmetry": 0.0, "isotope": "69Ga", "quadrupole_coupling_size_MHz": 1.65, "highest_NQR_line_MHz": 0.827}, "Ga2": {"Vzz_1e21_V_per_m2": -0.64, "asymmetry": 0.0, "isotope": "69Ga", "quadrupole_coupling_size_MHz": 2.63, "highest_NQR_line_MHz": 1.32}, "Ga3": {"Vzz_1e21_V_per_m2": 2.73, "asymmetry": 0.77, "isotope": "69Ga", "quadrupole_coupling_size_MHz": 11.3, "highest_NQR_line_MHz": 6.17}}}, "structure": {"cell": {"a": 4.34, "c": 10.095}, "sites": [["Sr", "2g", 0, 0.5, 0.2414], ["Rh", "1a", 0, 0, 0], ["Ir", "1b", 0.5, 0.5, 0], ["Ir", "2g", 0, 0.5, 0.6263], ["Ga", "1c", 0.5, 0.5, 0.5], ["Ga", "1d", 0, 0, 0.5], ["Ga", "2g", 0, 0.5, 0.8783]], "relaxed_in": "r²SCAN", "starting_structure": "a calculated one from the Alexandria database"}, "ground_state": {"method": "r²SCAN", "program": "dft", "energy_above_hull_meV_per_atom": 35, "magnetic_order": "none"}, "notes_on_the_results": {"notes": ["By Löwdin's projections in the DFT code, Ir1's d orbitals hold 8.17 electrons, and dxy + dx²−y² − (dxz + dyz)/2 − dz² is −0.18, with z along the axis of Vzz; Ir2's d orbitals hold 8.22 electrons, and dxy + dx²−y² − (dxz + dyz)/2 − dz² is 0.00, with z along the axis of Vzz. These counts move charge from anions to cations, so they compare only between sites with like neighbours, and to about 0.03 electron. A positive imbalance makes Vzz more positive, but uneven p orbitals, which aren't counted, often outweigh it.", "The gradient at Ir1 and Ir2 is less sure than the known error says.", "At Sr, Rh, Ga1, Ga2 and Ga3, a coarser mesh of k-points may change the gradient by up to a quarter, or by 0.04 × 10²¹ V/m² where it is small.", "Where the asymmetry is near 1, Vzz's sign and axis say little."]}, "run_times": {"this_property": ["r²SCAN single point with electric field gradients (10 atoms, 2,048 k-points): 1.7 min on 4 vCPUs (Intel Xeon).", "r²SCAN single point with electric field gradients on a coarser k-mesh as a check (10 atoms, 968 k-points): 88 s on 4 vCPUs (Intel Xeon).", "r²SCAN single point (10 atoms, 486 k-points): 37 s on 4 vCPUs (AMD EPYC).", "Together these used 15 vCPU-minutes."]}}